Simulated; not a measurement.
{"formula": "Pd3Sn2Te2", "space_group": "P2_1/c", "property": "plasma frequency and Fermi velocity", "method": {"name": "r²SCAN", "program": "The DFT code and BoltzTraP2 26.3.1", "known_error": "In our tests on 28 metals, its plasma frequencies missed the measured ones by 13% in the median and were mostly too high, most of all in the magnets Fe and FeSn, at 1.7 and 2.6 times the measured."}, "notes": ["BoltzTraP2 interpolated the bands from 3796 irreducible k-points. The sums over the Fermi surface are at 300 K, without spin–orbit coupling. The plasma frequency is Drude's, unscreened. All electrons are taken to have one mean free path λ, which isn't calculated. Correlations that make electrons heavier are left out."], "structure": {"cell": {"a": 7.023, "b": 6.82, "c": 6.913, "beta": 106.08}, "sites": [["Pd", "2a", 0, 0, 0], ["Pd", "4e", 0.2637, 0.0183, 0.7484], ["Sn", "4e", 0.3829, 0.1462, 0.1365], ["Te", "4e", 0.1479, 0.6546, 0.8709]], "relaxed_in": "r²SCAN", "starting_structure": "a calculated one from the Alexandria database"}, "values": {"plasma_frequency_eV": 2.83, "rms_fermi_velocity_1e5_m_per_s": 4.4, "resistivity_times_mean_free_path_1e-16_ohm_m2": 29.5, "lowest_plasma_frequency_eV": 2.39, "highest_plasma_frequency_eV": 3.13, "resistivity_times_mean_free_path_along_best_axis_1e-16_ohm_m2": 25.7, "resistivity_times_mean_free_path_along_worst_axis_1e-16_ohm_m2": 37.6}, "ground_state": {"method": "r²SCAN", "program": "dft", "energy_above_hull_meV_per_atom": 71, "magnetic_order": "none"}, "notes_on_the_results": {"notes": ["The plasma frequency is 3.13 eV at 3° from c, 2.91 along b and 2.39 at 3° from the normal to the bc plane, with a root mean square of 2.83. On their own k-mesh, these sums have 0.36 states per eV and atom at the Fermi level.", "The resistivity times λ is 25.7 × 10⁻¹⁶ Ω m² at 7° from c, 27.6 along b and 37.6 at 7° from the normal to the bc plane, with a harmonic mean of 29.5."]}, "run_times": {"this_property": ["r²SCAN single point with band energies, 14 runs (14 atoms, 144 k-points): from 20 s (bands at 75 k-points) to 2.6 min (bands at 682 k-points) on 16 vCPUs, summing to 17 min.", "BoltzTraP2, band interpolation and Boltzmann transport, 4 runs (14 atoms): from 3 s (5 bands, 75 irreducible k-points) to 9 s (7 bands, 1,364 irreducible k-points) on 4 vCPUs (AMD EPYC), summing to 19 s.", "BoltzTraP2, band interpolation and Boltzmann transport (14 atoms, 7 bands, 3,796 irreducible k-points): 32 s on 32 vCPUs (Intel Xeon).", "Together these used 5.0 vCPU-hours."]}}